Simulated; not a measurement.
{"film": "amorphous In–Ga–Zn oxide (In:Ga:Zn = 10:1:1)", "defect": "an oxygen vacancy", "method": "Plane-wave PAW DFT in VASP 6.6.1, with the potentials In_d, Ga_d_GW, Zn, O and H, at 450 eV, in a periodic amorphous cell of about 72 metal atoms, made self-consistent at the one k-point (¼, ¼, ¼). Each run begins with a rough one in PBEsol, which in a charged cell gives a BRMIX warning, as it starts from neutral atoms. Every run is a single point at a structure that r²SCAN relaxed in our DFT code, in a cell that a learned potential had quenched. A defect's structure is a minimum from a search about one site. It needn't be the lowest there, nor its charge the stable one. The cell has one defect for about 100 O, and a uniform background cancels any charge. Its O are matched to the perfect film's by the least movement, which also names any vacant site, and a distance from the defect is from the nearest of that site and its H. r²SCAN and LAK are meta-GGAs, and HSE06 is a screened hybrid. A shift is a core electron's binding energy, as XPS sees it, less its element's mean in the perfect cell. An initial-state shift has no hole, and is that of the depth of r²SCAN's 1s level, for the metals too. A shift with the hole comes from the cost in total energy of taking an electron from one atom's O 1s, In 3d, Ga 2p or Zn 2p shell and out of the cell, while the valence electrons relax, without spin, and the atoms and the other core electrons are held. That cost less the 1s level's depth is set against its mean over eight O, or two atoms of that metal, drawn at random from the perfect cell, and the difference is added to the initial-state shift. A defect's cell is aligned with the perfect one on the levels of the half of the atoms that lie furthest from the defect. The atoms described are any hydroxyl's O, the nearest metal to any H on metal and, where electrons are trapped, the nearby metal or pair of metals whose spheres gain most s electrons in r²SCAN. Beside an H, those must also match the metals that hold the electrons in our DFT code. If that leaves no O or no metal, the most changed one is added, which is that within 4 Å whose 1s level the defect moves most, up or down. In, Ga and Zn count as bonded to O within 2.65, 2.35 and 2.5 Å, and to H within 2.45, 2.2 and 2.25, and H to O within 1.3.", "film's_making": "The film is modelled by 7 cubic, periodic and stoichiometric cells of 177 atoms, with no surface and no hydrogen of their own. A learned potential cooled each from a melt, at 30 K/ps from 1,900 to 700 K, at no pressure. Most compositions were cooled more slowly, but those like this one then tend to crystallise. 1 more of this film's cells was dropped for beginning to crystallise. r²SCAN relaxed the cells to zero pressure, though a cube keeps a shear stress of about 1 GPa, and aged them: it put a vacancy (neutral, and +2) or a proton at each O, or a hydride beside each metal atom, relaxed, undid that and relaxed again, and kept any form that was over 0.04 eV lower with no O–O or metal–metal bond. A wider search can still find lower ones. A sputtered or ALD film isn't made so, and its structure may differ.", "known_errors": "An initial-state shift can have the wrong sign beside a defect: in our first 450 or so defects, r²SCAN's hole added 0.4 to 1.0 eV at a hydroxyl, and took 0.3 to 1.0 eV from a metal with trapped electrons, 0.2 ± 0.1 from a hydride's metal and 0.1 ± 0.2 from an O beside a vacancy. Beside a charged defect that was alone, with no free carriers, the shifts would be roughly 0.2 eV higher for each positive charge and lower for each negative one, which can be 100% of them, and that isn't added. The few drawn atoms leave the zero of the shifts with a hole unsure by about 0.04 eV, or 8% of a shift of 0.5 eV. In five defects' cells, a cutoff of 600 eV or four k-points moved r²SCAN's shifts by at most 0.01 eV, or 2% of their mean size. Between gases, such shifts were within about 5% of those of PySCF with all electrons, though each metal had only two or three gases. No larger cell was tried, and no second code has repeated a film.", "lab_check": "Against hydroxyls' measured O 1s shifts in eight crystalline hydroxides and oxyhydroxides, r²SCAN's were 14% (0.16 eV) off on average, mostly too small, which passes our bar of 25%. LAK's and HSE06's were 12% off. In amorphous InGaZnO₄, ZnGa₂O₄ and ZnAl₂O₄, seven separations of O 1s from a metal's line, less the same in that metal's own oxide, were 92% (0.23 eV) off in r²SCAN, which misses that bar, though the sources themselves scatter by 0.1 to 0.3 eV. The shifts of metal–metal bonds in GaSe and InSe had the right sign and were 33% too small, but are too few for a test. No shift at a vacancy or a hydride was checked.", "series": "XPS shifts: oxygen vacancies in amorphous In–Ga–Zn oxide (In:Ga:Zn = 10:1:1)", "cell": {"name": "cell 4, site 130, from a later search", "atoms_with_no_defect": "In60 Ga6 Zn6 O105", "side_Å": 13.36, "film's_density_g/cm³": 6.57}, "charge": "+2", "metals_about_the_vacant_site_in_the_perfect_film": "In3Zn", "atoms_within_4_Å_of_the_defect_or_described_below,_by_their_numbers_in_this_cell,_xyz_in_Å": "the vacant site: 0.00 0.00 0.00; In 5: 0.81 -1.82 0.09; O 169: 1.51 -0.64 -1.47; Zn 70: -2.02 -0.55 0.71; In 39: 1.02 1.39 -1.42; O 124: -1.14 0.80 1.78; O 143: 1.56 1.75 0.68; O 133: -1.22 -2.13 -0.06; O 172: 1.09 -1.19 2.27; O 138: -2.62 0.40 -1.04; In 18: 0.93 0.91 2.63; Zn 71: -1.54 2.50 0.88; O 134: -0.46 2.95 -0.74; O 175: -0.24 1.50 -3.15; O 78: 2.89 -1.93 0.48; O 142: -1.12 -1.59 -3.13; In 9: -2.72 -1.79 -1.87; In 23: -2.19 1.97 -2.63; O 135: -3.04 -1.46 2.12", "about_this_form": ["The film doesn't go back once this defect is undone, so its changes include a lasting rearrangement."], "atoms": [{"line": "O 1s of atom 172", "is": "the most changed O within 4 Å", "neighbours_(and_how_many_O_each_metal_has)": "In at 2.13 Å (5 O), In at 2.14 Å (5 O), In at 2.29 Å (5 O), In at 2.29 Å (5 O)", "from_the_defect_Å": 2.79, "in_the_perfect_film": "In at 2.04 Å (5 O), In at 2.07 Å (5 O), In at 2.10 Å (5 O)", "moved_from_there_Å": 0.55, "initial-state_shift_in_r²SCAN_eV": 0.7, "of_which_the_change_from_the_perfect_film_eV": 0.68, "shift_with_the_hole_eV": {"r²SCAN": 0.65, "LAK": 0.67, "HSE06": 0.68}}, {"line": "Zn 2p of atom 70", "is": "the most changed metal within 4 Å", "neighbours": "O at 1.93, 1.93, 1.96 and 2.08 Å; nearest metal In at 2.95 Å", "from_the_defect_Å": 2.21, "in_the_perfect_film": "O at 1.99, 2.02, 2.06, 2.08 and 2.09 Å; nearest metal In at 2.92 Å", "moved_from_there_Å": 0.12, "initial-state_shift_in_r²SCAN_eV": 0.35, "of_which_the_change_from_the_perfect_film_eV": 0.55, "shift_with_the_hole_eV": {"r²SCAN": 0.25, "LAK": 0.26, "HSE06": 0.27}}], "other_atoms_within_4_Å": {"columns": "the atom (and its neighbours), its distance from the defect in Å, its initial-state shift in r²SCAN, and the change in that from the perfect film, in eV", "rows": ["In 5 (5 O, was 6 O) 2.00 0.51 0.33", "O 169 (In3) 2.20 0.31 0.47", "In 39 (5 O, was 6 O) 2.23 0.35 0.46", "O 124 (In2Zn2) 2.26 0.48 0.30", "O 143 (In3Zn) 2.44 0.43 0.08", "O 133 (In3Zn) 2.46 0.38 0.43", "O 138 (In3Zn) 2.85 0.48 0.20", "In 18 (5 O) 2.94 0.62 0.26", "Zn 71 (4 O) 3.07 0.36 0.08", "O 134 (In3Zn) 3.08 0.59 0.28", "O 175 (In4) 3.50 0.30 0.10", "O 78 (In4) 3.51 0.24 0.63", "O 142 (In3, was In4) 3.69 0.04 -0.47", "In 9 (6 O) 3.75 0.07 0.11", "In 23 (5 O) 3.95 0.19 0.04", "O 135 (InGaZn) 3.98 0.17 0.28"]}, "initial-state_shifts_in_r²SCAN_of_the_cell's_104_O": {"mean_change_from_the_perfect_film_of_the_11_within_4_Å_eV": 0.27, "greatest_eV": {"here": 0.89, "at_the_same_sites_in_the_perfect_film": 0.85}, "number_over_+0.8_eV": {"here": 1, "at_the_same_sites_in_the_perfect_film": 1}}, "rough_addition_to_the_shifts_beside_the_defect_if_it_were_alone,_with_no_background_or_free_carriers,_as_a_point_charge_in_the_film's_calculated_static_permittivity_eV": 0.34, "mean_seconds_for_one_hole_on_16_vCPUs,_with_the_last_two_starting_from_r²SCAN's_orbitals": {"the start in PBEsol": 320, "r²SCAN": 489, "LAK": 578, "HSE06": 3034}, "run_times": ["r²SCAN ground state, with core levels and field gradients, in VASP, 2 runs (176 to 177 atoms): 661 to 873 s each on 16 vCPUs (Intel Xeon).", "single points with a core hole in r²SCAN, then LAK, then HSE06, in VASP, 2 runs (176 atoms): 3,860 to 4,984 s each on 16 vCPUs (AMD EPYC).", "LAK ground state, with core levels and field gradients, in VASP (176 atoms): 632 s on 16 vCPUs (Intel Xeon).", "HSE06 ground state, with core levels and field gradients, in VASP (176 atoms): 3,279 s on 16 vCPUs (AMD EPYC)."]}